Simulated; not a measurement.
{"formula": "Cs2Hg3S4", "space_group": "Ibam", "property": "relaxed structure and ground state", "method": {"name": "LDA", "program": "dft", "in_general": "The crystal is relaxed with density functional theory in a plane-wave PAW code, using LDA, the local density approximation, with spin. DFT starts from a learned potential's guess (PET-MAD or PET-OMat) where that lies near the starting structure, and from the starting structure too where the guess goes far. A few collinear magnetic orders are tried wherever a moment survives, and the relaxation keeps the starting symmetry unless such an order lowers it. All this is at 0 K, for perfectly ordered crystals, without zero-point energy, spin–orbit coupling, a Hubbard U or long-range dispersion forces.", "caveats": ["Its PAW files were made for PBE, and in tests two programs' LDA formation energies typically differed by 0.01 eV per atom, and by 0.02 in oxides."]}, "structure": {"cell": {"a": 6.193, "b": 11.402, "c": 13.888}, "sites": [["Cs", "8j", 0.2415, 0.3821, 0], ["Hg", "4a", 0, 0, 0.25], ["Hg", "8g", 0, 0.3348, 0.25], ["S", "16k", 0.2168, 0.1355, 0.1406]], "relaxed_in": "LDA", "starting_structure": "a measured one from the Crystallography Open Database", "before_relaxation": {"space_group": "Ibam", "cell": {"a": 6.278, "b": 11.601, "c": 14.431}, "sites": [["Cs", "8j", 0.2418, 0.3788, 0], ["Hg", "4a", 0, 0, 0.25], ["Hg", "8g", 0, 0.3402, 0.25], ["S", "16k", 0.2205, 0.1316, 0.143]]}}, "values": {"volume_Å3_per_atom": 27.24, "density_g_per_cm3": 6.74, "formation_energy_eV_per_atom": -0.652, "band_gap_eV": 1.68, "least_direct_gap_eV": 1.72, "magnetic_order": "none"}, "measured": ["Measured at 293 K: a = 6.278 Å, b = 11.601 Å and c = 14.431 Å (Islam et al., Chemistry of Materials, 2014; COD 4002165). The relaxed volume is 6.7% smaller. In the measured cell, the relaxed fractional coordinates put every atom within 0.07 Å of its measured place."], "notes_on_the_results": {"notes": ["Relaxed Cs₂Hg₃S₄: space group Ibam, 18 atoms in the primitive cell, 27.24 Å³ per atom, 6.74 g/cm³", "Neighbours: Cs has 8 S at 3.43 to 3.80 Å [CsS₈ cube]. Hg1 has 4 S at 2.55 Å [HgS₄ tetrahedron, angles 105 to 116°]. Hg2 has 4 S (2 at 2.35 and 2 at 3.05 Å, the nearest two 163° apart) [HgS₄, with angles of 83, 96, 97 and 163°]. S has 3 Hg (1 at 2.35, 1 at 2.55 and 1 at 3.05 Å, the nearest two 95° apart) and 4 Cs at 3.43 to 3.80 Å. The shortest Hg–Hg distance is 3.62 Å and Cs–Hg 3.82 Å.", "Formation energy: −0.652 eV per atom, from bcc Cs (space group Im-3m), solid Hg (space group R-3m) and orthorhombic S₈ (space group Fddd).", "Magnetism: no moments survive from a start with parallel spins.", "Band gap (LDA): 1.68 eV, indirect, from a point near k = (0, 0.3, 0) to Γ. At their nearest, the two edges' k-points lie 0.16 Å⁻¹ apart. The least direct gap is 1.72 eV, at Γ. Here k is in the reciprocal axes of the conventional cell."]}, "run_times": {"this_calculation": ["LDA single point, 2 runs (18 atoms): 18 s (24 k-points, spin-polarised) and 22 s (96 k-points) on 4 vCPUs (AMD EPYC).", "LDA relaxation (18 atoms, 24 k-points, 6 steps): 21 s on 4 vCPUs (AMD EPYC).", "LDA single point with band energies (18 atoms, 24 k-points, bands at 58 k-points): 9 s on 16 vCPUs (AMD EPYC).", "LDA single point with band energies (18 atoms, 24 k-points, bands at 12 k-points): 13 s on 4 vCPUs (AMD EPYC).", "Together these used 7.3 vCPU-minutes."]}}